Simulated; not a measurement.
{"material": "amorphous Al₂Be₂O₅ on 4H-SiC", "family": "amorphous insulators on GaN and silicon carbide", "design": {"channel": "4H-SiC", "host": "Al", "guest": "Be", "share": 0.5, "nitrogen": 0}, "what": "one cell of amorphous Al₂Be₂O₅", "formula": "Al30Be30O75", "method": "Quenched from the melt with the learned potential PET-MAD, which also gave the vibrations, and relaxed with its cell in r²SCAN (our DFT code). The gap with vibrations is from one snapshot, so its difference from the gap at rest is noisy. A gap is at Γ. It passes over one filled level for every 20 anions, and up to as many empty ones that are spread over fewer than ten atoms. The optical permittivity is from r²SCAN in VASP.", "check_against_measurements": {"summary": "Barriers for holes were compared with 18 photoemission values from three groups, mostly of simple oxides on GaN. A change of insulator within one group's values was 0.63 eV off, against 1.03 eV for predicting no change, but among the metal oxides alone it was hardly better than predicting no change. Barriers for electrons failed the same check (1.6 eV off, no better than no change), and oxynitrides, the interface's own dipole and the other properties are unchecked.", "properties": {"barrier for holes": {"bar": "missed, with an error in a change of 0.63 eV, where 0.5 was allowed and predicting no change gives 1.03", "least_change_taken_as_resolved": "0.65 eV"}}, "failed": {"barrier for electrons": "an error in a change of 1.63 eV, against a bar of 0.50 and 1.60 for predicting no change"}}, "known_limit": "Against 12 measured cases on GaN and SiC, ten of this method's conduction edges were within about 0.8 eV, as often high as low. MgO's was about 3 eV too low, and that of an oxide of Al and Ti 1.5 eV too high. So a change in the barrier for electrons between insulators was no better than predicting none.", "caveats": ["By our own rule, a cell is partly crystallised if its cations' strongest Bragg peak is over half a perfect crystal's. Glassy ones have 0.15 to 0.4 of it, and some lie between.", "The hybrid's gaps of these glasses can miss those of real films by about 2 eV either way. Silica's is 9.9 eV against a measured 8.9 (Afanas'ev and Stesmans, 2000), and MgO's barriers on GaN are 2.3 eV for holes and 0.1 for electrons, against a measured 1.2 and 2.8 (Supardan and colleagues, 2019)."], "quench_ps": 14.1, "partly_crystallised": false, "density_g_cm3": 2.58, "optical_permittivity_zz": 2.556, "gap_ev": {"r2scan": 4.566, "hse06": 5.676, "dielectric_dependent_pbe0": 7.826, "dielectric_dependent_pbe0_with_vibrations": 7.605}, "cations": {"Al": {"anions_around": 4.2, "median_bond_angstrom": 1.786}, "Be": {"anions_around": 3.333, "median_bond_angstrom": 1.57}}, "largest_force_left_ev_angstrom": 0.029, "structure_from_learned_potential": {"lattice_angstrom": [[11.386, 0.0, 0.0], [0.0, 11.386, 0.0], [0.0, 0.0, 11.386]], "sites_fractional": [["O", 0.7257, 0.2061, 0.4412], ["O", 0.7856, 0.1874, 0.6874], ["O", 0.1869, 0.6384, 0.458], ["Be", 0.095, 0.5447, 0.1087], ["O", 0.1434, 0.3828, 0.5908], ["Al", 0.5109, 0.3203, 0.4765], ["Al", 0.0905, 0.0837, 0.503], ["O", 0.7741, 0.4995, 0.3865], ["O", 0.7995, 0.9021, 0.2525], ["O", 0.3064, 0.5317, 0.6896], ["O", 0.2082, 0.0653, 0.1439], ["Al", 0.8354, 0.2097, 0.115], ["Al", 0.9082, 0.4932, 0.4614], ["O", 0.8589, 0.6086, 0.8515], ["Al", 0.085, 0.1082, 0.2266], ["Al", 0.3128, 0.9106, 0.5106], ["O", 0.3101, 0.1356, 0.918], ["Al", 0.8833, 0.6254, 0.0076], ["O", 0.3731, 0.6697, 0.3091], ["Be", 0.0677, 0.7014, 0.4613], ["Al", 0.2513, 0.2674, 0.595], ["O", 0.7158, 0.9961, 0.796], ["Be", 0.5897, 0.1839, 0.0603], ["O", 0.5804, 0.5618, 0.9526], ["O", 0.4808, 0.8807, 0.2074], ["Al", 0.3734, 0.7678, 0.1926], ["O", 0.9907, 0.8626, 0.1699], ["O", 0.2409, 0.1645, 0.4737], ["Be", 0.3715, 0.4351, 0.7974], ["O", 0.4218, 0.7224, 0.0572], ["O", 0.8038, 0.7178, 0.0998], ["O", 0.35, 0.5232, 0.9053], ["Al", 0.219, 0.3426, 0.202], ["O", 0.3705, 0.775, 0.5521], ["Be", 0.5964, 0.434, 0.6882], ["O", 0.9714, 0.0411, 0.6241], ["O", 0.4536, 0.6818, 0.7665], ["Be", 0.487, 0.9448, 0.3254], ["Be", 0.7094, 0.616, 0.3481], ["Al", 0.8466, 0.7589, 0.7914], ["Be", 0.3277, 0.623, 0.8008], ["Be", 0.7126, 0.8742, 0.3506], ["Be", 0.2428, 0.0199, 0.6701], ["O", 0.7491, 0.3034, 0.2024], ["O", 0.9959, 0.2752, 0.7263], ["Al", 0.9433, 0.9127, 0.3229], ["Be", 0.191, 0.4506, 0.7022], ["O", 0.8519, 0.8147, 0.6491], ["O", 0.0826, 0.4868, 0.7902], ["O", 0.107, 0.2839, 0.9173], ["O", 0.3353, 0.2722, 0.1305], ["O", 0.6063, 0.0661, 0.6072], ["O", 0.5993, 0.9263, 0.9592], ["Al", 0.6844, 0.4154, 0.2828], ["O", 0.5468, 0.3136, 0.0299], ["Be", 0.0478, 0.356, 0.8154], ["O", 0.1991, 0.1486, 0.6956], ["Al", 0.7357, 0.0073, 0.9488], ["O", 0.0033, 0.7713, 0.8253], ["Al", 0.7648, 0.2852, 0.5657], ["Be", 0.0482, 0.3321, 0.025], ["Be", 0.7741, 0.5077, 0.8086], ["O", 0.0357, 0.6102, 0.0056], ["O", 0.9356, 0.0774, 0.879], ["Be", 0.4404, 0.3559, 0.1069], ["O", 0.1728, 0.9542, 0.5575], ["O", 0.9437, 0.6418, 0.5005], ["Al", 0.4359, 0.5793, 0.0201], ["O", 0.2306, 0.828, 0.1752], ["O", 0.3817, 0.3485, 0.5566], ["O", 0.031, 0.4415, 0.3797], ["Al", 0.0999, 0.7699, 0.2263], ["Al", 0.8374, 0.7566, 0.5059], ["O", 0.4848, 0.1734, 0.433], ["O", 0.2467, 0.942, 0.7872], ["Al", 0.0761, 0.6252, 0.8535], ["Be", 0.2177, 0.9333, 0.0831], ["O", 0.6513, 0.5707, 0.2331], ["Be", 0.3622, 0.4833, 0.5742], ["O", 0.4123, 0.551, 0.4731], ["Be", 0.3396, 0.668, 0.4583], ["O", 0.6246, 0.3604, 0.5801], ["Be", 0.8177, 0.4001, 0.0025], ["O", 0.7466, 0.3976, 0.8855], ["Al", 0.5934, 0.4073, 0.9153], ["Al", 0.9275, 0.1385, 0.7402], ["Al", 0.217, 0.2197, 0.8328], ["O", 0.3436, 0.9495, 0.0124], ["O", 0.9148, 0.3151, 0.0314], ["O", 0.277, 0.3402, 0.7639], ["O", 0.1157, 0.9252, 0.9806], ["Be", 0.0551, 0.3031, 0.385], ["O", 0.7187, 0.1389, 0.0333], ["O", 0.3756, 0.0245, 0.6024], ["O", 0.2712, 0.4409, 0.3091], ["O", 0.5372, 0.4, 0.3423], ["O", 0.2108, 0.7016, 0.8379], ["Al", 0.4917, 0.9374, 0.0638], ["Be", 0.365, 0.1044, 0.4548], ["O", 0.8658, 0.9046, 0.4623], ["Al", 0.9781, 0.9993, 0.0045], ["Be", 0.6194, 0.8901, 0.8156], ["O", 0.1106, 0.6142, 0.2224], ["Al", 0.1551, 0.5327, 0.3514], ["Be", 0.7287, 0.6075, 0.1317], ["O", 0.7204, 0.7357, 0.4075], ["Be", 0.442, 0.7824, 0.6758], ["O", 0.1124, 0.2531, 0.2699], ["Be", 0.3062, 0.0019, 0.8919], ["O", 0.1241, 0.4154, 0.1035], ["O", 0.5094, 0.3981, 0.7864], ["O", 0.96, 0.1066, 0.1282], ["O", 0.492, 0.0964, 0.0952], ["O", 0.0411, 0.0334, 0.3535], ["O", 0.3699, 0.9774, 0.3847], ["O", 0.0463, 0.7957, 0.3701], ["O", 0.8064, 0.511, 0.0727], ["O", 0.6108, 0.9622, 0.3818], ["Al", 0.5934, 0.6471, 0.8175], ["Al", 0.3374, 0.1246, 0.0735], ["Al", 0.1453, 0.8439, 0.8496], ["O", 0.5145, 0.8882, 0.7224], ["Be", 0.499, 0.9967, 0.6479], ["Be", 0.0132, 0.321, 0.5956], ["O", 0.8448, 0.9183, 0.0103], ["Be", 0.8462, 0.8474, 0.133], ["O", 0.4297, 0.4852, 0.146], ["O", 0.8827, 0.3897, 0.57], ["O", 0.6928, 0.7661, 0.822], ["O", 0.0199, 0.2272, 0.4887], ["O", 0.6727, 0.5437, 0.7263], ["Al", 0.6203, 0.0982, 0.456], ["Be", 0.9012, 0.9352, 0.5904], ["Al", 0.4192, 0.5142, 0.3122], ["Be", 0.6996, 0.0854, 0.6994]]}, "structure_after_r2scan": {"lattice_angstrom": [[11.128, -0.021, 0.041], [-0.021, 11.56, -0.141], [0.041, -0.141, 11.409]], "sites_fractional": [["O", 0.7343, 0.1941, 0.4434], ["O", 0.7803, 0.1905, 0.6915], ["O", 0.1863, 0.6393, 0.458], ["Be", 0.0954, 0.5453, 0.1101], ["O", 0.1416, 0.3797, 0.5913], ["Al", 0.5099, 0.3171, 0.4684], ["Al", 0.0861, 0.0846, 0.506], ["O", 0.7703, 0.5023, 0.3895], ["O", 0.7963, 0.8985, 0.2565], ["O", 0.3073, 0.5276, 0.6866], ["O", 0.2101, 0.0645, 0.1474], ["Al", 0.8369, 0.2134, 0.1155], ["Al", 0.9046, 0.494, 0.4674], ["O", 0.8613, 0.6088, 0.8505], ["Al", 0.0853, 0.1092, 0.232], ["Al", 0.309, 0.9084, 0.5093], ["O", 0.3118, 0.1349, 0.9196], ["Al", 0.8822, 0.627, 0.0071], ["O", 0.378, 0.6726, 0.3069], ["Be", 0.0669, 0.7042, 0.4629], ["Al", 0.252, 0.2661, 0.5971], ["O", 0.7205, 0.9942, 0.7894], ["Be", 0.5917, 0.1878, 0.0574], ["O", 0.5808, 0.5591, 0.9473], ["O", 0.4839, 0.8828, 0.2018], ["Al", 0.3771, 0.7673, 0.1897], ["O", 0.9911, 0.8619, 0.1738], ["O", 0.2386, 0.1618, 0.4768], ["Be", 0.3735, 0.4338, 0.7913], ["O", 0.4184, 0.7155, 0.0546], ["O", 0.8004, 0.719, 0.0996], ["O", 0.3492, 0.521, 0.9], ["Al", 0.2175, 0.3442, 0.2049], ["O", 0.3702, 0.7763, 0.5507], ["Be", 0.5992, 0.4322, 0.6814], ["O", 0.9675, 0.0443, 0.63], ["O", 0.455, 0.6804, 0.7613], ["Be", 0.4841, 0.9433, 0.3233], ["Be", 0.7055, 0.6168, 0.3527], ["Al", 0.8481, 0.7571, 0.7918], ["Be", 0.3296, 0.6205, 0.798], ["Be", 0.7077, 0.8698, 0.3531], ["Be", 0.2397, 0.0183, 0.6707], ["O", 0.7489, 0.3059, 0.2042], ["O", 0.9932, 0.2762, 0.7305], ["Al", 0.9418, 0.9121, 0.3268], ["Be", 0.19, 0.4492, 0.7005], ["O", 0.8556, 0.8143, 0.6522], ["O", 0.0832, 0.4858, 0.7914], ["O", 0.1119, 0.2875, 0.9179], ["O", 0.3342, 0.2739, 0.1301], ["O", 0.6052, 0.0626, 0.6066], ["O", 0.6042, 0.935, 0.9555], ["Al", 0.684, 0.4197, 0.281], ["O", 0.5474, 0.314, 0.0229], ["Be", 0.0494, 0.3572, 0.8181], ["O", 0.1996, 0.1472, 0.6975], ["Al", 0.7478, 0.0141, 0.9413], ["O", 0.0049, 0.7694, 0.8289], ["Al", 0.7669, 0.2798, 0.5654], ["Be", 0.0504, 0.334, 0.0265], ["Be", 0.7797, 0.5057, 0.8039], ["O", 0.0384, 0.609, 0.0065], ["O", 0.9235, 0.0792, 0.8858], ["Be", 0.4409, 0.3564, 0.1039], ["O", 0.1668, 0.9543, 0.5578], ["O", 0.9418, 0.6429, 0.5017], ["Al", 0.4342, 0.5751, 0.0175], ["O", 0.2325, 0.8289, 0.175], ["O", 0.3791, 0.3505, 0.5479], ["O", 0.0285, 0.4404, 0.3835], ["Al", 0.1004, 0.77, 0.2282], ["Al", 0.8361, 0.7591, 0.508], ["O", 0.4852, 0.1695, 0.4312], ["O", 0.245, 0.9421, 0.7872], ["Al", 0.0772, 0.6242, 0.8546], ["Be", 0.2202, 0.9331, 0.0854], ["O", 0.6484, 0.5721, 0.2358], ["Be", 0.3613, 0.4838, 0.5669], ["O", 0.4145, 0.5539, 0.4699], ["Be", 0.3421, 0.6697, 0.4561], ["O", 0.6253, 0.3573, 0.5722], ["Be", 0.8188, 0.4023, 0.0012], ["O", 0.7523, 0.3995, 0.8815], ["Al", 0.5955, 0.4062, 0.9098], ["Al", 0.923, 0.1418, 0.7464], ["Al", 0.2227, 0.2198, 0.8331], ["O", 0.3467, 0.9506, 0.0107], ["O", 0.9149, 0.3168, 0.0316], ["O", 0.2796, 0.337, 0.7594], ["O", 0.1164, 0.9265, 0.9817], ["Be", 0.0534, 0.3032, 0.391], ["O", 0.7216, 0.1433, 0.03], ["O", 0.3743, 0.0203, 0.6019], ["O", 0.2707, 0.4453, 0.3086], ["O", 0.5341, 0.3975, 0.337], ["O", 0.2142, 0.7008, 0.8362], ["Al", 0.4975, 0.9465, 0.0633], ["Be", 0.3627, 0.1007, 0.4534], ["O", 0.8647, 0.9048, 0.4679], ["Al", 0.979, 0.0022, 0.0077], ["Be", 0.6208, 0.8908, 0.8158], ["O", 0.1082, 0.6159, 0.2246], ["Al", 0.1508, 0.5346, 0.3511], ["Be", 0.7263, 0.6094, 0.1335], ["O", 0.7165, 0.7366, 0.4106], ["Be", 0.4422, 0.7808, 0.6743], ["O", 0.1134, 0.2535, 0.2751], ["Be", 0.3073, 0.0021, 0.8923], ["O", 0.1228, 0.4169, 0.1084], ["O", 0.5125, 0.3946, 0.7801], ["O", 0.9618, 0.1106, 0.1302], ["O", 0.494, 0.1015, 0.0983], ["O", 0.0386, 0.0342, 0.3555], ["O", 0.3637, 0.9739, 0.3829], ["O", 0.0464, 0.7967, 0.3729], ["O", 0.8057, 0.5131, 0.0722], ["O", 0.6063, 0.9578, 0.385], ["Al", 0.5951, 0.6451, 0.8156], ["Al", 0.3373, 0.1273, 0.0752], ["Al", 0.1484, 0.8413, 0.8515], ["O", 0.5146, 0.8865, 0.7219], ["Be", 0.4985, 0.9914, 0.6474], ["Be", 0.0099, 0.3206, 0.5992], ["O", 0.8453, 0.9201, 0.0143], ["Be", 0.8451, 0.8481, 0.1343], ["O", 0.4299, 0.4844, 0.142], ["O", 0.8802, 0.3912, 0.5739], ["O", 0.6924, 0.7654, 0.8231], ["O", 0.014, 0.2266, 0.492], ["O", 0.6763, 0.5414, 0.7226], ["Al", 0.6217, 0.0936, 0.457], ["Be", 0.9004, 0.9353, 0.5966], ["Al", 0.4211, 0.5174, 0.3088], ["Be", 0.6988, 0.0844, 0.6984]]}, "run_times": ["r²SCAN and HSE06 on the channel's crystal in our DFT code (8 atoms): 8 s on 16 vCPUs (Intel Xeon).", "melt, quench and vibrations of the glass with PET-MAD, 6 runs (135 atoms): 2,128 to 3,064 s each on 4 vCPUs (AMD EPYC).", "r²SCAN relaxation of the glass in our DFT code, 6 runs (135 atoms): 170 to 282 s each on 16 vCPUs (AMD EPYC, Intel Xeon).", "levels of the glass in our DFT code, once with HSE06 and twice with dielectric-dependent PBE0, 6 runs (135 atoms): 142 to 281 s each on 16 vCPUs (AMD EPYC, Intel Xeon).", "melt and quench of the insulator on the channel with PET-MAD, 10 runs (306 atoms): 1,136 to 3,053 s each on 16 vCPUs (AMD EPYC, Intel Xeon).", "r²SCAN relaxation of the stack in our DFT code, 10 runs (402 atoms): 158 to 465 s each on 16 vCPUs (Intel Xeon)."]}